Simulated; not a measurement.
{"formula": "AgCu2PS4", "space_group": "Pmn2_1", "property": "spontaneous polarisation and its reversal", "method": {"name": "r²SCAN, with a search for a non-polar structure from which the Berry phase could be followed, at 0 K", "program": "The DFT code, with our own scripts for that search"}, "notes": ["The reference was relaxed with its symmetry held, and is given with its own axes, origin and order of sites.", "The remaining notes are on the crystal's structure and ground state.", "r²SCAN puts Cu's and Ag's filled d levels too high, so such a compound's gap is typically 0.6 to 1.1 eV too narrow, and can close."], "caution": "Some of these results are doubtful; see the notes after them.", "values": {"spontaneous_polarisation_μC_per_cm2": null, "switching_barrier_upper_bound_meV_per_atom": null, "polar_well_depth_upper_bound_meV_per_atom": null, "ideal_switching_field_upper_bound_MV_per_cm": null, "reference_energy_above_the_crystal_meV_per_atom": 270, "reference_structure": {"space_group": "Pmmn", "origin_choice": 2, "cell": {"a": 6.076, "b": 7.924, "c": 6.492}, "sites": [["Ag", "2a", 0.25, 0.25, 0.1687], ["Cu", "4e", 0.25, 0.5162, 0.695], ["P", "2b", 0.25, 0.75, 0.1961], ["S", "2a", 0.25, 0.25, 0.7906], ["S", "2b", 0.25, 0.75, 0.8766], ["S", "4e", 0.25, 0.5293, 0.3542]]}}, "structure": {"cell": {"a": 7.633, "b": 6.267, "c": 6.176}, "sites": [["Ag", "2a", 0, 0.1486, 0], ["Cu", "4b", 0.2486, 0.3187, 0.5009], ["P", "2a", 0, 0.8129, 0.5085], ["S", "2a", 0, 0.1343, 0.5937], ["S", "2a", 0, 0.779, 0.174], ["S", "4b", 0.2204, 0.6622, 0.6333]], "relaxed_in": "r²SCAN", "starting_structure": "a calculated one from the Materials Project"}, "ground_state": {"method": "r²SCAN", "program": "dft", "energy_above_hull_meV_per_atom": 0, "magnetic_order": "none"}, "notes_on_the_results": {"notes": ["No polarisation or barrier is given. The reference is a non-polar structure halfway to the reversed crystal, but it has no gap, or one under 0.15 eV, in r²SCAN (whose gaps are usually too narrow). Routes that move the atoms far, as a large turn of a group does, or that shear the cell much, as sliding layers do, aren't tried.", "With no path to it, a reference this high says little of how firmly the crystal is polar, and no depth is given for the polar well."], "on_the_method": {"known_error": "In our tests on eight crystals a second program repeated the reference's energy within about 4 meV per atom, but those references all had sound paths to their crystals, and lay less than 200 meV per atom above them."}}, "run_times": {"this_property": ["r²SCAN relaxation (16 atoms, 36 k-points, 13 steps): 90 s on 4 vCPUs (AMD EPYC).", "r²SCAN relaxation, 2 runs (16 atoms): 44 s (300 k-points, 2 steps) and 95 s (120 k-points, 8 steps) on 16 vCPUs (AMD EPYC).", "Together these used 43 vCPU-minutes."]}}